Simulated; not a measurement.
{"series": "The Nb–Al system", "what_changes": "the share of Al, and with it the structure", "about": "These values are gathered from the members' own records, and the series may have further members that aren't given here. A pair of members is compared in the methods that have both. The methods disagree on it if two put it in opposite orders, each by more than any stated margin, and it's otherwise too close to tell if one is within that margin. Signs are counted likewise. A percentage is null where the mean size is within the margin. Agreement between methods doesn't show that they're right.", "quantities": [{"quantity": "the mean ρλ at 295 K, in 1e-16 Ω m²", "methods_and_checks": ["Plane-wave PAW DFT in our DFT code, on perfect crystals, each at its functional's own 0 K lattice."], "members": [{"member": "Cu (fcc), as the reference", "r²SCAN": 6.57, "PBEsol": 6.52, "RPBE": 6.92, "r²SCAN with spin–orbit coupling": 6.58, "LAK": 6.59, "TASK": 6.57, "HSE06": 6.58, "r²SCAN in VASP": 6.57}, {"member": "Nb (bcc)", "note": "In r²SCAN, RPBE and r²SCAN with spin–orbit coupling the program warned that its phonons hadn't converged with their meshes.", "r²SCAN": 3.96, "PBEsol": 3.84, "RPBE": 4.02, "r²SCAN with spin–orbit coupling": 3.96, "LAK": 4.02, "TASK": 3.96, "HSE06": 4.04}, {"member": "Nb3Al (A15)", "note": "In r²SCAN, PBEsol, RPBE and r²SCAN with spin–orbit coupling the program warned that its phonons hadn't converged with their meshes. Its lattice has imaginary harmonic phonons at 295 K in r²SCAN, PBEsol, RPBE and r²SCAN with spin–orbit coupling, of up to 17i meV. Whether the real crystal keeps this structure wasn't calculated. In HSE06 the program warned of a possible lower state, with a gap or unpaired spins, though true metals can get that warning too. A search of the primitive cell found one 4.4 meV an atom lower, with moments of up to 0.42 µB. All other HSE06 values here are of the higher state. In HSE06 the lower one's mean ρλ is 10.9e-16 Ω m², or 1.45 times the higher one's. Hybrids tend to overstate metals' magnetism, and no finer mesh was tried, so the real crystal may have no such state.", "r²SCAN": 7.54, "PBEsol": 7.62, "RPBE": 7.57, "r²SCAN with spin–orbit coupling": 8.06, "LAK": 7.38, "TASK": 7.92, "HSE06": 7.52}, {"member": "Al3Nb (D022)", "r²SCAN": 77.6, "PBEsol": 70.5, "RPBE": 72.8, "r²SCAN with spin–orbit coupling": 82.1, "LAK": 79.6, "TASK": 81.3, "HSE06": 95.1}], "agreement": {"margin": 0.05, "PBEsol against r²SCAN": {"on_each_member's_sign": {"agree": 4, "disagree": 0}, "on_each_pair's_order": {"agree": 6, "disagree": 0}, "mean_difference": -1.8, "mean_absolute_difference_as_percent_of_the_mean_size": 7.7, "mean_absolute_difference_in_changes_between_members_as_percent_of_their_mean_size": 9.7}, "RPBE against r²SCAN": {"on_each_member's_sign": {"agree": 4, "disagree": 0}, "on_each_pair's_order": {"agree": 6, "disagree": 0}, "mean_difference": -1.09, "mean_absolute_difference_as_percent_of_the_mean_size": 5.5, "mean_absolute_difference_in_changes_between_members_as_percent_of_their_mean_size": 7.0}, "r²SCAN with spin–orbit coupling against r²SCAN": {"on_each_member's_sign": {"agree": 4, "disagree": 0}, "on_each_pair's_order": {"agree": 6, "disagree": 0}, "mean_difference": 1.26, "mean_absolute_difference_as_percent_of_the_mean_size": 5.3, "mean_absolute_difference_in_changes_between_members_as_percent_of_their_mean_size": 6.3}, "LAK against r²SCAN": {"on_each_member's_sign": {"agree": 4, "disagree": 0}, "on_each_pair's_order": {"agree": 6, "disagree": 0}, "mean_difference": 0.48, "mean_absolute_difference_as_percent_of_the_mean_size": 2.3, "mean_absolute_difference_in_changes_between_members_as_percent_of_their_mean_size": 2.9}, "TASK against r²SCAN": {"on_each_member's_sign": {"agree": 4, "disagree": 0}, "on_each_pair's_order": {"agree": 6, "disagree": 0}, "mean_difference": 1.02, "mean_absolute_difference_as_percent_of_the_mean_size": 4.3, "mean_absolute_difference_in_changes_between_members_as_percent_of_their_mean_size": 5.2}, "HSE06 against r²SCAN": {"on_each_member's_sign": {"agree": 4, "disagree": 0}, "on_each_pair's_order": {"agree": 6, "disagree": 0}, "mean_difference": 4.39, "mean_absolute_difference_as_percent_of_the_mean_size": 18.4, "mean_absolute_difference_in_changes_between_members_as_percent_of_their_mean_size": 23.7}}}, {"quantity": "the bulk's mean phonon-limited resistivity at 295 K, in µΩ cm", "methods_and_checks": [{"for": ["Cu (fcc), as the reference", "Nb (bcc)"], "about": "Plane-wave PAW DFT in our DFT code, on perfect crystals, each at its functional's own 0 K lattice. The linearised Boltzmann equation was solved with harmonic phonons and their couplings from density-functional perturbation theory. It leaves out thermal expansion, anharmonicity, defects, and scattering by other electrons or by spins. A mean resistivity is that of the mean conductivity. A mean free path is the Fermi surface's ρλ over the resistivity, unless it's weighted by the current. This method passed its lab check on elemental metals. At room temperature the main method differed from the measured phonon-limited resistivities of 7 nonmagnetic cubic metals by 8% on average (6 too low), and gave no value for one hexagonal one. In the one magnet, whose scattering by spins it leaves out, it was 55% too low. It differed from less certain values for Ru by 13% on average (all too low)."}, {"for": ["Nb3Al (A15)", "Al3Nb (D022)"], "about": "Plane-wave PAW DFT in our DFT code, on perfect crystals, each at its functional's own 0 K lattice. The linearised Boltzmann equation was solved with harmonic phonons and their couplings from density-functional perturbation theory. It leaves out thermal expansion, anharmonicity, defects, and scattering by other electrons or by spins. A mean resistivity is that of the mean conductivity. A mean free path is the Fermi surface's ρλ over the resistivity, unless it's weighted by the current. This method missed its lab check. At room temperature the main method differed from the measured phonon-limited resistivities of 10 compounds by a factor of 1.6 on average (7 too low). Studies of one compound can differ by 70%. It differed from 16 less certain values, most of which include defects' resistance, by a factor of 1.9 on average (15 too low)."}], "members": [{"member": "Cu (fcc), as the reference", "r²SCAN": 1.66, "PBEsol": 1.62, "RPBE": 1.87}, {"member": "Nb (bcc)", "note": "In r²SCAN, RPBE and r²SCAN with spin–orbit coupling the program warned that its phonons hadn't converged with their meshes.", "r²SCAN": 19.6, "PBEsol": 15.8, "RPBE": 17.6, "r²SCAN with spin–orbit coupling": 19.5}, {"member": "Nb3Al (A15)", "note": "In r²SCAN, PBEsol, RPBE and r²SCAN with spin–orbit coupling the program warned that its phonons hadn't converged with their meshes. Its lattice has imaginary harmonic phonons at 295 K in r²SCAN, PBEsol, RPBE and r²SCAN with spin–orbit coupling, of up to 17i meV. Whether the real crystal keeps this structure wasn't calculated."}, {"member": "Al3Nb (D022)", "r²SCAN": 23.1, "PBEsol": 22.0, "RPBE": 25.6, "r²SCAN with spin–orbit coupling": 25.5}], "agreement": {"margin": 0.05, "PBEsol against r²SCAN": {"on_each_member's_sign": {"agree": 3, "disagree": 0}, "on_each_pair's_order": {"agree": 3, "disagree": 0}, "mean_difference": -1.65, "mean_absolute_difference_as_percent_of_the_mean_size": 11.1, "mean_absolute_difference_in_changes_between_members_as_percent_of_their_mean_size": 17.5}, "RPBE against r²SCAN": {"on_each_member's_sign": {"agree": 3, "disagree": 0}, "on_each_pair's_order": {"agree": 3, "disagree": 0}, "mean_difference": 0.237, "mean_absolute_difference_as_percent_of_the_mean_size": 10.6, "mean_absolute_difference_in_changes_between_members_as_percent_of_their_mean_size": 21.0}, "r²SCAN with spin–orbit coupling against r²SCAN": {"on_each_member's_sign": {"agree": 2, "disagree": 0}, "on_each_pair's_order": {"agree": 1, "disagree": 0}, "mean_difference": 1.15, "mean_absolute_difference_as_percent_of_the_mean_size": 5.9, "mean_absolute_difference_in_changes_between_members_as_percent_of_their_mean_size": 71.4}}}, {"quantity": "the mean resistivity of a 10 nm square line with diffuse walls at 295 K, in µΩ cm", "methods_and_checks": ["Plane-wave PAW DFT in our DFT code, on perfect crystals, each at its functional's own 0 K lattice. Each film or square line is a flawless single crystal at 295 K, with the bulk's bands, and with walls that are assumed to scatter every electron diffusely. Grain boundaries, liners, surface states and confinement are left out, so the narrowest widths only show that model's limit. It's solved in the relaxation-time approximation, in which each state takes the transport time of the nearest patch of the Fermi surface in the bulk's full Boltzmann solution for scattering by phonons. A mean is over 192 evenly spread orientations, as for long grains in series. This model passed its lab check on elemental metals' films. With diffuse faces the main method differed from 16 measured rises in resistivity of thin single-crystal films, of 6 elemental metals and nearly all from one laboratory, by 39% on average (12 too low), where our limit for passing is 50%, and gave about half of the one magnet's. It differed from 12 less certain values by a factor of 1.5 on average. An earlier study of this model missed a stricter limit on more films. Lines are unchecked. No compound has a firm check."], "members": [{"member": "Cu (fcc), as the reference", "r²SCAN": 8.12, "PBEsol": 8.03, "RPBE": 8.68}, {"member": "Nb (bcc)", "note": "In r²SCAN, RPBE and r²SCAN with spin–orbit coupling the program warned that its phonons hadn't converged with their meshes.", "r²SCAN": 23.3, "PBEsol": 19.4, "RPBE": 21.4, "r²SCAN with spin–orbit coupling": 23.2}, {"member": "Al3Nb (D022)", "r²SCAN": 112.0, "PBEsol": 102.0, "RPBE": 109.0, "r²SCAN with spin–orbit coupling": 119.0}], "agreement": {"margin": 0.2, "PBEsol against r²SCAN": {"on_each_member's_sign": {"agree": 3, "disagree": 0}, "on_each_pair's_order": {"agree": 3, "disagree": 0}, "mean_difference": -4.66, "mean_absolute_difference_as_percent_of_the_mean_size": 9.8, "mean_absolute_difference_in_changes_between_members_as_percent_of_their_mean_size": 9.5}, "RPBE against r²SCAN": {"on_each_member's_sign": {"agree": 3, "disagree": 0}, "on_each_pair's_order": {"agree": 3, "disagree": 0}, "mean_difference": -1.45, "mean_absolute_difference_as_percent_of_the_mean_size": 3.8, "mean_absolute_difference_in_changes_between_members_as_percent_of_their_mean_size": 3.4}, "r²SCAN with spin–orbit coupling against r²SCAN": {"on_each_member's_sign": {"agree": 2, "disagree": 0}, "on_each_pair's_order": {"agree": 1, "disagree": 0}, "mean_difference": 3.45, "mean_absolute_difference_as_percent_of_the_mean_size": 5.2, "mean_absolute_difference_in_changes_between_members_as_percent_of_their_mean_size": 8.0}}}]}